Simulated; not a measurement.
{"series": "The ions of ZrCl₄₋ₙIₙ, in the gas", "what_changes": "the number of Cl ligands that I replaces, n", "about": "These values are gathered from the members' own records, and the series may have further members that aren't given here. A pair of members is compared in the methods that have both. The methods disagree on it if two put it in opposite orders, each by more than any stated margin, and it's otherwise too close to tell if one is within that margin. Signs are counted likewise. A percentage is null where the mean size is within the margin. Agreement between methods doesn't show that they're right.", "quantities": [{"quantity": "the vertical ionisation energy, in eV", "methods_and_checks": ["Single points in PySCF, in a triple-zeta basis with diffuse functions (quadruple zeta for CCSD(T)), on ωB97X-D3(BJ) structures, with a shared spin–orbit shift and, unless the value is vertical, zero-point energy. A member may never have been made. The check that follows covers only the members that are marked as within it. On 24 measured vertical ionisation energies of transition metals' compounds (d⁰ and d¹⁰ halides and oxides, metallocenes and two carbonyls), ωB97M-V is off by a mean of 0.22 eV (2.3%), which passes the limit of 5% that was set beforehand, as do its trends."], "members": [{"member": "ZrCl4", "note": "It's within the check.", "ωB97M-V": 11.99, "PBE0-D3(BJ)": 11.48, "r²SCAN-D4": 11.17, "B2GP-PLYP-D3(BJ)": 11.8, "CCSD(T)": 12.01}, {"member": "ZrCl3I", "note": "It's within the check.", "ωB97M-V": 10.14, "PBE0-D3(BJ)": 10.1, "r²SCAN-D4": 10.0, "B2GP-PLYP-D3(BJ)": 10.16, "CCSD(T)": 10.22}, {"member": "ZrI4", "note": "It's within the check.", "ωB97M-V": 9.55, "PBE0-D3(BJ)": 9.17, "r²SCAN-D4": 8.96, "B2GP-PLYP-D3(BJ)": 9.31, "CCSD(T)": 9.42}], "agreement": {"margin": 0.05, "all methods": {"on_each_member's_sign": {"agree": 3, "disagree": 0}, "on_each_pair's_order": {"agree": 3, "disagree": 0}}, "PBE0-D3(BJ) against ωB97M-V": {"on_each_member's_sign": {"agree": 3, "disagree": 0}, "on_each_pair's_order": {"agree": 3, "disagree": 0}, "mean_difference": -0.31, "mean_absolute_difference_as_percent_of_the_mean_size": 2.9, "mean_absolute_difference_in_changes_between_members_as_percent_of_their_mean_size": 19.3}, "r²SCAN-D4 against ωB97M-V": {"on_each_member's_sign": {"agree": 3, "disagree": 0}, "on_each_pair's_order": {"agree": 3, "disagree": 0}, "mean_difference": -0.517, "mean_absolute_difference_as_percent_of_the_mean_size": 4.9, "mean_absolute_difference_in_changes_between_members_as_percent_of_their_mean_size": 27.9}, "B2GP-PLYP-D3(BJ) against ωB97M-V": {"on_each_member's_sign": {"agree": 3, "disagree": 0}, "on_each_pair's_order": {"agree": 3, "disagree": 0}, "mean_difference": -0.137, "mean_absolute_difference_as_percent_of_the_mean_size": 1.4, "mean_absolute_difference_in_changes_between_members_as_percent_of_their_mean_size": 10.7}, "CCSD(T) against ωB97M-V": {"on_each_member's_sign": {"agree": 3, "disagree": 0}, "on_each_pair's_order": {"agree": 3, "disagree": 0}, "mean_difference": -0.01, "mean_absolute_difference_as_percent_of_the_mean_size": 0.7, "mean_absolute_difference_in_changes_between_members_as_percent_of_their_mean_size": 8.6}}}, {"quantity": "the adiabatic ionisation energy, in eV", "methods_and_checks": ["Single points in PySCF, in a triple-zeta basis with diffuse functions (quadruple zeta for CCSD(T)), on ωB97X-D3(BJ) structures, with a shared spin–orbit shift and, unless the value is vertical, zero-point energy. A member may never have been made. Each ion has the lowest form that any start reached. Other isomers weren't searched for, and may lie lower. The check that follows covers only the members that are marked as within it. On 23 measured adiabatic ionisation energies of transition metals' compounds (small oxides, carbonyls, Cp compounds and three monofluorides), ωB97M-V is off by a mean of 0.22 eV (2.9%), which passes the limit of 5% that was set beforehand, as do its trends."], "members": [{"member": "ZrCl4", "ωB97M-V": 11.3, "PBE0-D3(BJ)": 11.11, "r²SCAN-D4": 11.08, "B2GP-PLYP-D3(BJ)": 11.29, "CCSD(T)": 11.4}, {"member": "ZrCl3I", "ωB97M-V": 9.78, "PBE0-D3(BJ)": 9.78, "r²SCAN-D4": 9.77, "B2GP-PLYP-D3(BJ)": 9.84, "CCSD(T)": 9.88}, {"member": "ZrI4", "ωB97M-V": 9.3, "PBE0-D3(BJ)": 9.14, "r²SCAN-D4": 9.14, "B2GP-PLYP-D3(BJ)": 9.21, "CCSD(T)": 9.3}], "agreement": {"margin": 0.05, "all methods": {"on_each_member's_sign": {"agree": 3, "disagree": 0}, "on_each_pair's_order": {"agree": 3, "disagree": 0}}, "PBE0-D3(BJ) against ωB97M-V": {"on_each_member's_sign": {"agree": 3, "disagree": 0}, "on_each_pair's_order": {"agree": 3, "disagree": 0}, "mean_difference": -0.117, "mean_absolute_difference_as_percent_of_the_mean_size": 1.2, "mean_absolute_difference_in_changes_between_members_as_percent_of_their_mean_size": 9.5}, "r²SCAN-D4 against ωB97M-V": {"on_each_member's_sign": {"agree": 3, "disagree": 0}, "on_each_pair's_order": {"agree": 3, "disagree": 0}, "mean_difference": -0.13, "mean_absolute_difference_as_percent_of_the_mean_size": 1.3, "mean_absolute_difference_in_changes_between_members_as_percent_of_their_mean_size": 10.5}, "B2GP-PLYP-D3(BJ) against ωB97M-V": {"on_each_member's_sign": {"agree": 3, "disagree": 0}, "on_each_pair's_order": {"agree": 3, "disagree": 0}, "mean_difference": -0.0133, "mean_absolute_difference_as_percent_of_the_mean_size": 0.5, "mean_absolute_difference_in_changes_between_members_as_percent_of_their_mean_size": 7.5}, "CCSD(T) against ωB97M-V": {"on_each_member's_sign": {"agree": 3, "disagree": 0}, "on_each_pair's_order": {"agree": 3, "disagree": 0}, "mean_difference": 0.0667, "mean_absolute_difference_as_percent_of_the_mean_size": 0.7, "mean_absolute_difference_in_changes_between_members_as_percent_of_their_mean_size": 5.0}}}, {"quantity": "the adiabatic electron affinity, in eV", "methods_and_checks": ["Single points in PySCF, in a triple-zeta basis with diffuse functions (quadruple zeta for CCSD(T)), on ωB97X-D3(BJ) structures, with a shared spin–orbit shift and, unless the value is vertical, zero-point energy. A member may never have been made. Each ion has the lowest form that any start reached. Other isomers weren't searched for, and may lie lower. The check that follows covers only the members that are marked as within it. On 36 measured adiabatic electron affinities of transition metals' compounds (mostly oxides and carbonyls, with only two halides), ωB97M-V is off by a mean of 0.20 eV (9.8%), which passes the limit of 12% that was set beforehand, as do its trends."], "members": [{"member": "ZrCl4", "ωB97M-V": 1.69, "PBE0-D3(BJ)": 1.58, "r²SCAN-D4": 1.51, "B2GP-PLYP-D3(BJ)": 1.53, "CCSD(T)": 1.57}, {"member": "ZrCl3I", "ωB97M-V": 1.87, "PBE0-D3(BJ)": 1.73, "r²SCAN-D4": 1.65, "B2GP-PLYP-D3(BJ)": 1.64, "CCSD(T)": 1.71}, {"member": "ZrI4", "ωB97M-V": 2.31, "PBE0-D3(BJ)": 2.1, "r²SCAN-D4": 2.01, "B2GP-PLYP-D3(BJ)": 1.89, "CCSD(T)": 2.05}], "agreement": {"margin": 0.05, "all methods": {"on_each_member's_sign": {"agree": 3, "disagree": 0}, "on_each_pair's_order": {"agree": 3, "disagree": 0}}, "PBE0-D3(BJ) against ωB97M-V": {"on_each_member's_sign": {"agree": 3, "disagree": 0}, "on_each_pair's_order": {"agree": 3, "disagree": 0}, "mean_difference": -0.153, "mean_absolute_difference_as_percent_of_the_mean_size": 7.8, "mean_absolute_difference_in_changes_between_members_as_percent_of_their_mean_size": 16.1}, "r²SCAN-D4 against ωB97M-V": {"on_each_member's_sign": {"agree": 3, "disagree": 0}, "on_each_pair's_order": {"agree": 3, "disagree": 0}, "mean_difference": -0.233, "mean_absolute_difference_as_percent_of_the_mean_size": 11.9, "mean_absolute_difference_in_changes_between_members_as_percent_of_their_mean_size": 19.4}, "B2GP-PLYP-D3(BJ) against ωB97M-V": {"on_each_member's_sign": {"agree": 3, "disagree": 0}, "on_each_pair's_order": {"agree": 3, "disagree": 0}, "mean_difference": -0.27, "mean_absolute_difference_as_percent_of_the_mean_size": 13.8, "mean_absolute_difference_in_changes_between_members_as_percent_of_their_mean_size": 41.9}, "CCSD(T) against ωB97M-V": {"on_each_member's_sign": {"agree": 3, "disagree": 0}, "on_each_pair's_order": {"agree": 3, "disagree": 0}, "mean_difference": -0.18, "mean_absolute_difference_as_percent_of_the_mean_size": 9.2, "mean_absolute_difference_in_changes_between_members_as_percent_of_their_mean_size": 22.6}}}, {"quantity": "the peak of the total cross section for ionisation by electrons, in Å²", "methods_and_checks": ["The binary-encounter-Bethe (BEB) model, on PySCF's Hartree–Fock orbitals with its threshold moved to DFT's ionisation energy, or on G₀W₀'s levels from ωB97X-D3(BJ). Both have core potentials beyond Ne. On 1 measured peak cross section of a transition metal's compound, BEB on Hartree–Fock's levels is off by 0.30 Å² (2.0%), but that is too few to judge."], "members": [{"member": "ZrCl4", "BEB on Hartree–Fock's levels": 15.4, "BEB on G₀W₀'s levels": 17.3}, {"member": "ZrCl3I", "BEB on Hartree–Fock's levels": 17.4, "BEB on G₀W₀'s levels": 19.4}, {"member": "ZrI4", "BEB on Hartree–Fock's levels": 24.3, "BEB on G₀W₀'s levels": 26.6}], "agreement": {"BEB on G₀W₀'s levels against BEB on Hartree–Fock's levels": {"on_each_member's_sign": {"agree": 3, "disagree": 0}, "on_each_pair's_order": {"agree": 3, "disagree": 0}, "mean_difference": 2.07, "mean_absolute_difference_as_percent_of_the_mean_size": 10.9, "mean_absolute_difference_in_changes_between_members_as_percent_of_their_mean_size": 4.5}}}, {"quantity": "the mean static electronic polarisability, in Å³", "methods_and_checks": ["ωB97M-V without its VV10 term, in PySCF, with all electrons in x2c-TZVPPall and diffuse functions. The polarisability is the electronic part alone, from the dipole in small static fields. The check that follows covers only the members that are marked as within it. On 16 measured polarisabilities (of hydrides, halides, three metallocenes and OsO4), ωB97M-V is off by a mean of 0.31 Å³ (3.6%), which passes the limit of 6% that was set beforehand, as do its trends."], "members": [{"member": "ZrCl4", "ωB97M-V": 14.3}, {"member": "ZrCl3I", "ωB97M-V": 17.5}, {"member": "ZrI4", "ωB97M-V": 27.4}]}]}